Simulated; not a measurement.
{"formula": "Ni4Rh3Zn", "space_group": "I4/mmm", "property": "magnetic ground state among collinear orders", "method": {"name": "r²SCAN", "program": "dft", "known_error": "On metals of V to Ni other than oxides and halides in our tests, it told rightly whether a magnet has a net moment or is an antiferromagnet in 82 of 96, made strong magnets' net moments 14% too large on average, and gave moments to 13 of 22 that have no magnetic order. Its competing phases and elements may have used any of our builds. Put on one zero, their energies agreed within 0.13 meV per atom in nine of ten, but about one magnetic run in fifty ended in another state."}, "notes": ["The moments are spins alone, and a site's is that within a sphere whose radius is about 0.4 of its atom's shortest bond.", "A label such as Rh1 counts that element's sites, in the structure's order.", "Moments that are too large can reverse the polarisation's sign, as they do in iron.", "In our tests r²SCAN made most magnetic metals' net moments too large, a few by over half. A weak moment can be several times too large, and even a large one may not be real."], "caution": "Some of these results are doubtful; see the notes after them.", "structure": {"cell": {"a": 3.669, "c": 14.589}, "sites": [["Ni", "8g", 0, 0.5, 0.1261], ["Rh", "2a", 0, 0, 0], ["Rh", "4e", 0, 0, 0.2518], ["Zn", "2b", 0, 0, 0.5]], "relaxed_in": "r²SCAN", "starting_structure": "a calculated one from the Alexandria database"}, "values": {"magnetic_order": "ferromagnetic", "kind_of_order_is_decided_in_this_method": true, "net_moment_μB_per_formula_unit": 5.55, "magnetisation_T": 0.66, "site_moments_μB": {"Ni": 0.89, "Rh1": 0.47, "Rh2": 0.93}, "spin_polarisation_at_fermi_level_percent": -67, "list_of_orders": [{"order": "parallel spins", "energy_meV_per_magnetic_atom": 0}, {"order": "no moments", "energy_meV_per_magnetic_atom": 84}]}, "ground_state": {"method": "r²SCAN", "program": "dft", "energy_above_hull_meV_per_atom": 64}, "notes_on_the_results": {"notes": ["By their coarse meshes of k-points, the list's energies can be several meV off.", "The polarisation is averaged over about 0.1 eV, and is negative since it favours the minority spin.", "This is the lowest state found from ten collinear starts. The list's distances and energies, per magnetic atom, are from rougher runs with fewer k-points, on the structure relaxed from parallel spins. With the two compared states relaxed and with the full k-points, the best other state lies 76 meV per magnetic atom higher. The atoms that count as magnetic here are all of the Ni and 2/3 of the Rh.", "The ground state leaves out spin–orbit coupling, which is strong on Rh, and can change or remove the moments, and with them the order and any gap."]}}